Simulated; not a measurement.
{"series": "Capture at the (0/-1) level of defects on a site of Ga in zinc-blende GaAs", "what_changes": "the atom that is put in", "about": "These values are gathered from the members' own records, and the series may have further members that aren't given here. A pair of members is compared in the methods that have both. The methods disagree on it if two put it in opposite orders, each by more than any stated margin, and it's otherwise too close to tell if one is within that margin. Signs are counted likewise. A percentage is null where the mean size is within the margin. Agreement between methods doesn't show that they're right.", "quantities": [{"quantity": "the level above the valence band, in eV", "methods_and_checks": ["DFT, in supercells of 120 to 224 sites, with the screened hybrid HSE06, r²SCAN with 1/ε∞ of exact exchange (DD-r²SCAN), the middle-range hybrid HISS and plain r²SCAN. Each has its own band edges and its own curves, along the line between the two charges' minima. A small v is a vacancy. HSE06's levels passed their lab check, missing 55 measured ones, mostly in Si, Ge and GaN, by 0.13 eV on average (10% of the gap), while HISS's and r²SCAN's failed it. HSE06's differences within a host missed by 0.14 eV, nearly their own mean size, its only three in oxides were about 0.4 eV too shallow, and no gate oxide or silicon nitride was checked."], "members": [{"member": "v_Ga", "note": "Its own record has further notes.", "r²SCAN": 0.03}, {"member": "Na_Ga", "note": "Its own record has further notes.", "DD-r²SCAN": 0.22}, {"member": "Ti_Ga", "note": "It's outside the gap in r²SCAN.", "HSE06": 1.16, "HISS": 1.18, "r²SCAN": 0.99}, {"member": "V_Ga", "note": "It's outside the gap in r²SCAN.", "HSE06": 1.18, "DD-r²SCAN": 1.22, "r²SCAN": 1.1}, {"member": "Cr_Ga", "HISS": 0.53}, {"member": "Mn_Ga", "note": "Its own record has further notes."}, {"member": "Fe_Ga"}, {"member": "Ni_Ga", "note": "Its own record has further notes."}, {"member": "Cu_Ga"}, {"member": "Mo_Ga", "note": "Its own record has further notes. It's outside the gap in r²SCAN.", "HSE06": 1.24, "DD-r²SCAN": 1.25, "r²SCAN": 1.01}, {"member": "Ru_Ga", "note": "Its own record has further notes.", "HSE06": 1.06, "DD-r²SCAN": 1.09, "HISS": 1.08, "r²SCAN": 0.94}, {"member": "Rh_Ga", "note": "Its own record has further notes.", "HSE06": 0.66, "r²SCAN": 0.57}, {"member": "Pd_Ga", "note": "Its own record has further notes.", "HSE06": 0.54, "DD-r²SCAN": 0.58, "r²SCAN": 0.42}, {"member": "Ag_Ga", "HSE06": 0.31, "DD-r²SCAN": 0.35, "HISS": 0.38}, {"member": "Os_Ga", "note": "Its own record has further notes. It's outside the gap in r²SCAN.", "HSE06": 1.22, "DD-r²SCAN": 1.23, "HISS": 1.32, "r²SCAN": 1.06}, {"member": "Ir_Ga", "note": "Its own record has further notes.", "r²SCAN": 0.71}, {"member": "Pt_Ga", "note": "Its own record has further notes.", "HSE06": 0.7, "r²SCAN": 0.6}, {"member": "Au_Ga", "note": "Its own record has further notes."}]}, {"quantity": "the mean of the two charges' relaxation energies, in eV", "methods_and_checks": ["DFT, in supercells of 120 to 224 sites, with the screened hybrid HSE06, r²SCAN with 1/ε∞ of exact exchange (DD-r²SCAN), the middle-range hybrid HISS and plain r²SCAN. Each has its own band edges and its own curves, along the line between the two charges' minima. A small v is a vacancy. These missed their lab check: 20 in HSE06, mostly in GaN, were too large by 0.17 eV on average (53% of their mean), as an offset and not a factor, though changes within a host were good to 28%."], "members": [{"member": "v_Ga", "note": "Its own record has further notes. r²SCAN's rests on an extended curve."}, {"member": "Na_Ga", "note": "Its own record has further notes. HSE06's, HISS's and r²SCAN's rest on an extended curve. In HSE06, HISS and r²SCAN Na_Ga(-1) changes its electronic state on the way to the conduction band, probably as its remaining hole hops to the carrier's atom."}, {"member": "Ti_Ga"}, {"member": "V_Ga"}, {"member": "Cr_Ga"}, {"member": "Mn_Ga", "note": "Its own record has further notes."}, {"member": "Fe_Ga"}, {"member": "Ni_Ga", "note": "Its own record has further notes. HSE06's rests on an extended curve."}, {"member": "Cu_Ga"}, {"member": "Mo_Ga", "note": "Its own record has further notes."}, {"member": "Ru_Ga", "note": "Its own record has further notes."}, {"member": "Rh_Ga", "note": "Its own record has further notes."}, {"member": "Pd_Ga", "note": "Its own record has further notes."}, {"member": "Ag_Ga"}, {"member": "Os_Ga", "note": "Its own record has further notes."}, {"member": "Ir_Ga", "note": "Its own record has further notes."}, {"member": "Pt_Ga", "note": "Its own record has further notes."}, {"member": "Au_Ga", "note": "Its own record has further notes."}]}, {"quantity": "the classical barrier to capturing an electron, in eV, where the level is in the gap and the curves give one under 2.5", "methods_and_checks": ["DFT, in supercells of 120 to 224 sites, with the screened hybrid HSE06, r²SCAN with 1/ε∞ of exact exchange (DD-r²SCAN), the middle-range hybrid HISS and plain r²SCAN. Each has its own band edges and its own curves, along the line between the two charges' minima. A small v is a vacancy. These missed their lab check: half of 16 in HSE06 were 0.12 to 2.3 eV where the measured activation energy is under 0.09, so a high one doesn't show that the real capture is slow."], "members": [{"member": "v_Ga", "note": "Its own record has further notes. HSE06's, DD-r²SCAN's, HISS's and r²SCAN's rest on an extended curve."}, {"member": "Na_Ga", "note": "Its own record has further notes. HSE06's is over 1.8. In HSE06 Na_Ga(-1) changes its electronic state on the way to the conduction band, probably as its remaining hole hops to the carrier's atom."}, {"member": "Ti_Ga", "HSE06": 0.03}, {"member": "V_Ga", "note": "HSE06's and HISS's rest on an extended curve.", "HSE06": 0.0, "DD-r²SCAN": 0.0}, {"member": "Cr_Ga", "note": "HSE06's, DD-r²SCAN's, HISS's and r²SCAN's rest on an extended curve."}, {"member": "Mn_Ga", "note": "Its own record has further notes. HSE06's is over 2.5."}, {"member": "Fe_Ga", "note": "HSE06's is over 2.5."}, {"member": "Ni_Ga", "note": "Its own record has further notes. HSE06's, DD-r²SCAN's and r²SCAN's rest on an extended curve."}, {"member": "Cu_Ga", "note": "HSE06's is over 2.5. r²SCAN's rests on an extended curve."}, {"member": "Mo_Ga", "note": "Its own record has further notes.", "HSE06": 0.01, "DD-r²SCAN": 0.0}, {"member": "Ru_Ga", "note": "Its own record has further notes. HSE06's, DD-r²SCAN's and HISS's rest on an extended curve.", "HSE06": 0.03, "DD-r²SCAN": 0.02, "r²SCAN": 0.03}, {"member": "Rh_Ga", "note": "Its own record has further notes."}, {"member": "Pd_Ga", "note": "Its own record has further notes. HSE06's, DD-r²SCAN's, HISS's and r²SCAN's rest on an extended curve."}, {"member": "Ag_Ga", "note": "HSE06's, DD-r²SCAN's and HISS's rest on an extended curve."}, {"member": "Os_Ga", "note": "Its own record has further notes. HISS's rests on an extended curve.", "HSE06": 0.0, "DD-r²SCAN": 0.0}, {"member": "Ir_Ga", "note": "Its own record has further notes.", "r²SCAN": 0.03}, {"member": "Pt_Ga", "note": "Its own record has further notes. r²SCAN's rests on an extended curve."}, {"member": "Au_Ga", "note": "Its own record has further notes. HSE06's, DD-r²SCAN's, HISS's and r²SCAN's rest on an extended curve."}]}, {"quantity": "the classical barrier to capturing a hole, in eV, where the level is in the gap and the curves give one under 2.5", "methods_and_checks": ["DFT, in supercells of 120 to 224 sites, with the screened hybrid HSE06, r²SCAN with 1/ε∞ of exact exchange (DD-r²SCAN), the middle-range hybrid HISS and plain r²SCAN. Each has its own band edges and its own curves, along the line between the two charges' minima. A small v is a vacancy. These missed their lab check: half of 16 in HSE06 were 0.12 to 2.3 eV where the measured activation energy is under 0.09, so a high one doesn't show that the real capture is slow."], "members": [{"member": "v_Ga", "note": "Its own record has further notes. HSE06's, DD-r²SCAN's, HISS's and r²SCAN's rest on an extended curve.", "HSE06": 0.0, "DD-r²SCAN": 0.01, "r²SCAN": 0.03}, {"member": "Na_Ga", "note": "Its own record has further notes. HSE06's, HISS's and r²SCAN's rest on an extended curve.", "HSE06": 0.0, "HISS": 0.0, "r²SCAN": 0.02}, {"member": "Ti_Ga", "note": "HSE06's is over 2.5."}, {"member": "V_Ga", "note": "DD-r²SCAN's and HISS's rest on an extended curve.", "DD-r²SCAN": 1.74, "HISS": 1.13}, {"member": "Cr_Ga", "note": "HSE06's, DD-r²SCAN's, HISS's and r²SCAN's rest on an extended curve."}, {"member": "Mn_Ga", "note": "Its own record has further notes. HSE06's, DD-r²SCAN's, HISS's and r²SCAN's rest on an extended curve."}, {"member": "Fe_Ga", "HISS": 0.01}, {"member": "Ni_Ga", "note": "Its own record has further notes. DD-r²SCAN's rests on an extended curve.", "HSE06": 0.0, "DD-r²SCAN": 0.03}, {"member": "Cu_Ga", "note": "HSE06's, DD-r²SCAN's, HISS's and r²SCAN's rest on an extended curve."}, {"member": "Mo_Ga", "note": "Its own record has further notes. HSE06's is over 2.5."}, {"member": "Ru_Ga", "note": "Its own record has further notes. HSE06's, DD-r²SCAN's, HISS's and r²SCAN's rest on an extended curve."}, {"member": "Rh_Ga", "note": "Its own record has further notes. HSE06's, DD-r²SCAN's, HISS's and r²SCAN's rest on an extended curve."}, {"member": "Pd_Ga", "note": "Its own record has further notes. HSE06's, DD-r²SCAN's, HISS's and r²SCAN's rest on an extended curve."}, {"member": "Ag_Ga", "note": "HSE06's, DD-r²SCAN's, HISS's and r²SCAN's rest on an extended curve."}, {"member": "Os_Ga", "note": "Its own record has further notes. HSE06's, DD-r²SCAN's and HISS's rest on an extended curve."}, {"member": "Ir_Ga", "note": "Its own record has further notes. HSE06's, DD-r²SCAN's, HISS's and r²SCAN's rest on an extended curve."}, {"member": "Pt_Ga", "note": "Its own record has further notes. HSE06's, DD-r²SCAN's, HISS's and r²SCAN's rest on an extended curve."}, {"member": "Au_Ga", "note": "Its own record has further notes. HSE06's, DD-r²SCAN's, HISS's and r²SCAN's rest on an extended curve."}]}]}